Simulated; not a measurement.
{"formula": "Ti2Co2Sn", "space_group": "R-3m", "property": "Mössbauer parameters", "of": {"nucleus": "119Sn"}, "method": {"name": "r²SCAN", "program": "dft", "known_error": "In our tests its isomer shifts missed 27 measured ones by 0.12 mm/s on average, and its splittings were typically a quarter off, and too large for tin(II)."}, "notes": ["The parameters are for atoms at rest. Velocities are for the γ ray of 23.87 keV. The splitting has the sign of eQVzz, for the excited level's tabulated quadrupole moment Q of −132 mb (Stone, IAEA, INDC(NDS)-0833, 2021).", "The hyperfine field rests on the calculated magnetic order, leaves out its orbital and dipolar parts, and isn't given as a value. At Sb in Pd₂MnSb it was 15% too large (Phys. Rev. C 13, OSTI 7362589).", "The isomer shift is against CaSnO₃ or SnO₂, from the density at the nucleus by a straight line that is fitted to the measured shifts of 27 sites. How well it ranks similar crystals hasn't been tested.", "Spin–orbit coupling is left out, which can move the gradients at and beside Sn. In our tests it moved some heavy elements' by next to nothing, and Bi's in Bi₂Se₃ by over half.", "The gradients are those of the magnetic state, whose order, uneven filling of the orbitals or slight distortion can give a site a gradient or an asymmetry that the structure's symmetry forbids.", "The remaining notes are on the crystal's structure and ground state.", "r²SCAN puts the magnetic metals Cr, Fe and Co too low in energy beside many of their compounds, so one that has been made can seem unstable, most of all where that element is among its competing phases.", "r²SCAN can give a metal moments that are too large, or that the real one lacks, and can choose the wrong order."], "structure": {"cell": {"a": 4.293, "c": 13.65}, "sites": [["Ti", "6c", 0, 0, 0.2127], ["Co", "6c", 0, 0, 0.4072], ["Sn", "3a", 0, 0, 0]], "relaxed_in": "r²SCAN", "starting_structure": "a calculated one from the Alexandria database"}, "values": {"sites": {"Sn": {"isomer_shift_mm_per_s": 1.26, "quadrupole_splitting_mm_per_s": 0.24, "Vzz_1e21_V_per_m2": -2.95, "asymmetry": 0, "Vzz_axis": "along c (towards a neighbouring Ti)", "contact_hyperfine_field_T": null}}}, "ground_state": {"method": "r²SCAN", "program": "dft", "energy_above_hull_meV_per_atom": 91, "magnetic_order": "ferrimagnetic"}, "notes_on_the_results": {"notes": ["At Sn the calculation gives a contact hyperfine field of +31.6 T, counted as positive along the crystal's net spin moment.", "By Löwdin's projections, Sn's valence shell holds 1.35 s and 3.45 p electrons, of which the p orbital along the axis of Vzz holds 1.15 electrons, and the two across it 1.15 each on average. These counts move charge from anions to cations, so they compare only between sites with like neighbours, and to about 0.03 electron. In our tests an imbalance of under 0.2 electron followed the gradient poorly. In a few test crystals an s electron was worth about +3.6 mm/s of shift, and a p electron −0.4."]}, "run_times": {"this_property": ["r²SCAN single point with electric field gradients, 2 runs (5 atoms, spin-polarised): 29 s (2,700 k-points) and 45 s (5,600 k-points) on 16 vCPUs (AMD EPYC).", "r²SCAN single point (5 atoms, 1,600 k-points, spin-polarised): 59 s on 4 vCPUs (AMD EPYC).", "Together these used 24 vCPU-minutes."]}}